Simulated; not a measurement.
{"film": "amorphous InGaZnO₄ of low density (5.24 g/cm³)", "defect": "an oxygen vacancy", "method": "Plane-wave PAW DFT in VASP 6.6.1, with the potentials In_d, Ga_d_GW, Zn, O and H, at 450 eV, in a periodic amorphous cell of about 72 metal atoms, made self-consistent at the one k-point (¼, ¼, ¼). Each run begins with a rough one in PBEsol, which in a charged cell gives a BRMIX warning, as it starts from neutral atoms. Every run is a single point at a structure that r²SCAN relaxed in our DFT code, in a cell that a learned potential had quenched. A defect's structure is a minimum from a search about one site. It needn't be the lowest there, nor its charge the stable one. The cell has one defect for about 100 O, and a uniform background cancels any charge. Its O are matched to the perfect film's by the least movement, which also names any vacant site, and a distance from the defect is from the nearest of that site and its H. r²SCAN and LAK are meta-GGAs, and HSE06 is a screened hybrid. A quadrupole coupling, as NMR sees it, is C_Q = eQV_zz/h, where V_zz is the largest principal value in size of the electric field gradient at the nucleus, with the atoms at rest and no spin. η is that tensor's asymmetry, from 0 to 1, and near 1 the sign of C_Q means little. Q is 2.85783 for ²H, −25.58 for ¹⁷O, 772 for ¹¹⁵In, 107 for ⁷¹Ga and 122 for ⁶⁷Zn, in mb (Pyykkö, Mol. Phys. 116, 1328, 2018), the last good to 8%. The cores are frozen, so their polarisation is left out. The atoms described are any H, any hydroxyl's O, the nearest metal to any H on metal and, where electrons are trapped, the nearby metal or pair of metals whose spheres gain most s electrons in r²SCAN. Beside an H, those must also match the metals that hold the electrons in our DFT code. If that leaves no O or no metal, the most changed one is added, which is that within 4 Å whose 1s level the defect moves most, up or down. In, Ga and Zn count as bonded to O within 2.65, 2.35 and 2.5 Å, and to H within 2.45, 2.2 and 2.25, and H to O within 1.3.", "film's_making": "The film is modelled by 8 cubic, periodic and stoichiometric cells of 168 atoms, with no surface and no hydrogen of their own. A learned potential cooled each from a melt, at 10 K/ps from 1,900 to 700 K, in a swollen box that it then released, which left it less dense, with wider voids. r²SCAN relaxed the cells to zero pressure, though a cube keeps a shear stress of about 1 GPa, and aged them: it put a vacancy (neutral, and +2) or a proton at each O, or a hydride beside each metal atom, relaxed, undid that and relaxed again, and kept any form that was over 0.04 eV lower with no O–O or metal–metal bond. A wider search can still find lower ones. A sputtered or ALD film isn't made so, and its structure may differ.", "known_errors": "Against PySCF's r²SCAN with all electrons in 11 small molecules, the gradients at In, Ga and Zn were on average 10 to 12% too small with the usual potentials, and 2 to 4% with semicore ones, which free the next s and p shells. With either they were about 4% too small at O, and 3% too large at H. In four cells of amorphous InGaZnO₄, semicore potentials raised In's by 10%, Ga's by 9% and Zn's by 4%. No value here is corrected for that. In five defects' cells with the usual potentials, a cutoff of 600 eV or four k-points moved an element's in r²SCAN by under 1% on average. No larger cell was tried, and no second code has repeated a film.", "lab_check": "Against seven measured couplings of Zn, Ga and O in crystalline oxides and hydroxides, r²SCAN's median miss was 20%, which misses our bar of 15%, LAK's 20% and HSE06's 18%. r²SCAN's were 20 to 26% too small at three Ga, 43% at the one Zn, and up to 17% too large at three O. With semicore potentials, which we tried afterwards, its median miss was 18%. We found none at In or H, or in a film.", "series": "Quadrupole couplings: oxygen vacancies in amorphous InGaZnO₄ of low density (5.24 g/cm³)", "cell": {"name": "cell 6, site 159", "atoms_with_no_defect": "In24 Ga24 Zn24 O96", "side_Å": 13.49, "film's_density_g/cm³": 5.24}, "charge": "0", "metals_about_the_vacant_site_in_the_perfect_film": "In2Ga", "atoms_within_4_Å_of_the_defect_or_described_below,_by_their_numbers_in_this_cell,_xyz_in_Å": "the vacant site: 0.00 0.00 0.00; In 19: 2.09 0.24 1.07; O 115: 1.97 1.13 -0.90; In 9: 1.10 -0.48 -2.14; O 79: 2.15 -1.60 0.03; O 154: -2.36 -1.43 -0.97; O 152: 1.02 -0.25 2.78; O 119: -0.31 0.76 -2.98; O 124: 0.29 -2.37 -1.98; O 76: -2.09 -1.02 2.07; O 129: -0.55 -2.97 0.77; Ga 44: 0.90 -2.98 -0.36; O 149: 1.72 2.33 1.65; Ga 46: -2.36 -2.35 0.65; In 5: 1.34 3.20 -0.36; O 159: -0.67 3.52 -0.92; Zn 60: -1.60 -2.23 -2.53; In 22: -1.02 -0.29 3.80", "nuclei": [{"nucleus": "¹⁷O of atom 115", "is": "the most changed O within 4 Å", "neighbours_(and_how_many_O_each_metal_has)": "Ga at 2.05 Å (5 O), In at 2.16 Å (5 O), In at 2.21 Å (4 O), In at 2.23 Å (5 O)", "from_the_defect_Å": 2.44, "in_the_perfect_film": "Ga at 1.89 Å (5 O), In at 2.16 Å (5 O), In at 2.26 Å (5 O), In at 2.26 Å (6 O)", "moved_from_there_Å": 0.28, "in_the_perfect_film_in_r²SCAN": {"C_Q_MHz": -2.41, "η": 0.77}, "C_Q_MHz": {"r²SCAN": 1.1, "LAK": 1.13, "HSE06": 1.13}, "η": {"r²SCAN": 0.66, "LAK": 0.78, "HSE06": 0.58}}, {"nucleus": "⁷¹Ga of atom 46", "is": "a metal with a share of the trapped electrons", "neighbours": "O at 1.87, 1.91 and 1.96 Å; nearest metal Zn at 2.45 Å", "from_the_defect_Å": 3.39, "in_the_perfect_film": "O at 1.82, 1.83, 1.85 and 1.87 Å; nearest metal Ga at 3.04 Å", "moved_from_there_Å": 1.61, "s_electrons_gained_in_r²SCAN": 0.13, "in_the_perfect_film_in_r²SCAN": {"C_Q_MHz": 12.6, "η": 0.35}, "C_Q_MHz": {"r²SCAN": -23.9, "LAK": -24.9, "HSE06": -25.5}, "η": {"r²SCAN": 0.73, "LAK": 0.7, "HSE06": 0.69}}], "other_atoms_within_4_Å": {"columns": "the atom (and its neighbours), its distance from the defect in Å, C_Q in MHz in the perfect film in r²SCAN, the same here in r²SCAN, LAK and HSE06, and η here in r²SCAN", "rows": ["In 19 (5 O, was 6 O) 2.36 100 121 119 127 0.87", "In 9 (4 O, was 5 O) 2.45 93 333 328 354 0.17", "O 79 (In2Ga) 2.68 3.98 3.89 3.62 4.11 0.72", "O 154 (Ga2Zn) 2.92 5.35 4.46 4.06 4.69 0.45", "O 152 (In4) 2.97 3.09 -2.69 -2.44 -2.87 0.83", "O 119 (In2Ga) 3.09 5.43 5.09 4.55 5.39 0.72", "O 124 (InGaZn) 3.10 5.18 5.35 5.01 5.52 0.25", "O 76 (InGa2) 3.11 5.06 4.89 4.52 5.09 0.34", "O 129 (InGa2) 3.11 4.88 5.53 5.02 5.78 0.37", "Ga 44 (4 O) 3.13 -18.2 -14.8 -14.6 -15.2 0.99", "O 149 (In3Zn) 3.33 -2.66 2.90 2.61 3.10 0.83", "In 5 (5 O) 3.49 -124 183 181 -194 0.99", "O 159 (In2GaZn) 3.70 -4.23 -4.31 -3.94 -4.57 0.45", "Zn 60 (4 O) 3.73 26.5 29.6 30.0 29.7 0.35", "In 22 (6 O) 3.94 145 144 142 153 0.89"]}, "run_times": ["r²SCAN ground state, with core levels and field gradients, in VASP, 2 runs (167 to 168 atoms): 671 to 827 s each on 16 vCPUs (AMD EPYC).", "LAK ground state, with core levels and field gradients, in VASP (167 atoms): 798 s on 16 vCPUs (AMD EPYC).", "HSE06 ground state, with core levels and field gradients, in VASP (167 atoms): 3,103 s on 16 vCPUs (Intel Xeon)."]}